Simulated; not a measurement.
{"material": "amorphous Hf₉₃Mg₇ oxynitride with 23% N", "family": "amorphous high-κ oxides", "design": {"base": "Hf", "second": "Mg", "second_percent": 7, "third": null, "third_percent": 0, "fourth": null, "fourth_percent": 0, "nitrogen": 23}, "nominal_atomic_percent": {"Hf": 34.05, "Mg": 2.56, "N": 14.58, "O": 48.8}, "method": "One cell of this glass, which learned potentials quenched from the melt and DFT then relaxed. One cell's values scatter about the glass's. Springs kept the hot anions from pairing. So fast a quench leaves more disorder than a real glass has, and the composition may really crystallise or unmix. VASP then calculated the cells in r²SCAN+rVV10 at one k-point, without spin. A cell counts as relaxed if no force is over 0.15 eV/Å. A learned potential proposes how the ions follow a strain or a field, and directions in which it slides are pinned. That can leave one cell's modulus a fifth too high. The moduli are Voigt's averages, an upper bound. Neighbours are counted within 1.32 times the cation's usual distance to its three nearest anions, and their means are over the cations. The mean bond length averages each kind of bond's median. The formation energy is from the elements' crystals and molecules, whose runs had their own cutoff and k-meshes, with no correction. The electrons' responses are plain r²SCAN's. The spectrum is of independent electrons on a finer mesh, with the empty bands raised by HSE06's shift. Tauc's line is fitted where α is 30,000 to 200,000 per cm, and no gap is given where it ends well below the cells' lowest transitions. The index is at 633 nm, from ε∞ in a finite field, with that spectrum's dispersion.", "check_against_measurements": {"summary": "Against measurements on dense films and bulk glasses of oxides and oxynitrides, this method's mean error, and its root-mean-square error in a change, were: density 1% low and 5% (45 cases); Young's modulus 18% low and 21% (29 cases); index 1% high and 3% (34 cases); dielectric constant κ 3% low and 37% (76 cases); Tauc gap 13% low and 23% (31 cases, and 1 with no value). Over amorphous materials of all sorts, they were 1% high and 2% for 50 bond lengths, and 1% high and 13% for 53 coordination numbers. No formation energy or thermal conductivity was compared.", "properties": {"density": {"bar": "met", "least_change_taken_as_resolved": "12%"}, "Young's modulus": {"bar": "missed, with an error in a change of 21% (23% among films), against a bar of 11% and 64% for predicting no change", "least_change_taken_as_resolved": "26%"}, "refractive index": {"bar": "missed, with an error in a change of 4.1% among films, against a bar of 3.5% and 19% for predicting no change", "least_change_taken_as_resolved": "7%"}, "dielectric constant κ": {"bar": "missed, with an error in a change of 37% (45% among films), against a bar of 15% and 90% for predicting no change", "least_change_taken_as_resolved": "57%"}, "Tauc gap": {"bar": "missed, with an error in a change of 23%, against a bar of 9% and 39% for predicting no change", "least_change_taken_as_resolved": "26%"}, "mean bond length": {"bar": "missed, with an error in a change of 2.7% among films, against a bar of 2% and 22% for predicting no change", "least_change_taken_as_resolved": "4%"}, "mean coordination number": {"bar": "missed, with an error in a change of 13% (15% among films), against a bar of 10% and 69% for predicting no change", "least_change_taken_as_resolved": "17%"}}}, "atoms_in_the_cell": {"Hf": 33, "Mg": 3, "N": 14, "O": 48}, "density_g_per_cm3": 9.302, "youngs_modulus_gpa": 132.536, "mean_coordination": 5.972, "mean_bond_length_angstrom": 2.107, "formation_energy_ev_per_atom": -3.165, "static_dielectric_constant": 24.572, "refractive_index": 2.24, "tauc_gap_ev": 3.648, "bulk_modulus_gpa": 136.246, "shear_modulus_gpa": 49.533, "electronic_dielectric_constant": 4.79, "hse06_gap_between_levels_at_gamma_ev": 3.583, "failures": [], "structure_from_the_learned_potential": {"cubic_cell_side_angstrom": 10.738, "positions_angstrom": {"Hf": [[1.964, 2.016, 1.623], [0.415, 4.021, 3.465], [8.378, 3.171, 6.466], [3.501, 5.465, 3.464], [8.554, 6.539, 2.956], [10.585, 5.405, 6.337], [8.138, 8.684, 10.402], [0.296, 6.441, 0.785], [10.67, 1.098, 7.758], [4.555, 8.762, 5.317], [6.484, 3.633, 3.976], [0.582, 0.375, 4.668], [5.957, 8.542, 2.288], [6.36, 5.503, 1.054], [4.495, 4.01, 6.814], [3.378, 7.172, 0.573], [1.435, 4.193, 9.339], [0.384, 9.66, 1.94], [5.363, 6.854, 8.618], [1.993, 9.652, 9.841], [5.687, 1.284, 6.141], [3.826, 2.264, 9.328], [2.496, 7.226, 7.433], [2.824, 0.33, 7.084], [10.022, 8.832, 7.11], [8.981, 3.733, 1.043], [7.337, 1.449, 9.442], [8.817, 5.494, 9.051], [0.996, 7.297, 4.097], [8.17, 10.43, 4.717], [7.541, 6.76, 5.996], [8.367, 0.572, 1.468], [5.516, 2.219, 1.414]], "Mg": [[3.92, 0.568, 3.565], [6.979, 9.413, 7.459], [5.219, 9.957, 9.924]], "N": [[7.623, 4.775, 2.552], [6.996, 10.571, 0.13], [0.807, 9.991, 8.274], [6.324, 3.206, 6.809], [9.856, 10.591, 6.025], [7.408, 7.364, 1.249], [5.634, 2.409, 10.161], [10.196, 5.252, 2.225], [8.832, 1.92, 0.05], [7.652, 4.661, 10.491], [1.317, 1.303, 6.26], [3.151, 7.933, 9.25], [3.978, 2.039, 7.198], [9.633, 4.211, 7.714]], "O": [[3.185, 9.008, 6.773], [9.286, 6.786, 7.298], [9.749, 6.546, 4.701], [7.344, 9.945, 2.901], [10.345, 7.8, 2.448], [4.57, 8.847, 0.759], [6.997, 5.915, 7.958], [3.913, 1.163, 1.659], [1.194, 9.312, 3.899], [1.975, 5.747, 10.654], [9.808, 0.145, 3.163], [10.1, 3.631, 5.147], [2.591, 3.043, 0.03], [1.291, 5.57, 7.797], [7.65, 4.841, 5.278], [4.565, 9.394, 3.445], [10.394, 4.651, 10.388], [8.675, 1.642, 7.84], [6.358, 8.457, 9.235], [1.45, 5.34, 4.774], [9.619, 7.149, 10.153], [2.067, 6.653, 2.386], [8.708, 9.333, 8.542], [3.255, 7.202, 4.725], [3.43, 4.107, 8.613], [8.35, 8.645, 5.867], [4.714, 6.625, 2.22], [1.164, 2.284, 8.803], [4.882, 6.05, 10.385], [0.035, 2.596, 2.075], [9.542, 9.728, 0.727], [3.469, 0.171, 9.244], [6.904, 7.333, 4.033], [4.751, 4.613, 4.82], [2.372, 3.814, 2.825], [4.096, 6.079, 7.206], [5.14, 4.021, 2.185], [1.393, 0.212, 0.69], [5.279, 1.966, 4.149], [7.751, 1.692, 5.091], [7.326, 2.178, 2.355], [5.89, 7.841, 6.645], [6.376, 10.146, 5.595], [1.431, 8.353, 0.621], [3.982, 0.084, 5.47], [6.129, 0.327, 8.086], [0.814, 7.639, 6.223], [1.98, 1.043, 3.389]]}}, "structure_relaxed_by_dft": {"cubic_cell_side_angstrom": 10.733, "positions_angstrom": {"Hf": [[1.979, 2.021, 1.636], [0.412, 4.023, 3.447], [8.383, 3.163, 6.423], [3.454, 5.478, 3.509], [8.541, 6.547, 2.973], [10.583, 5.416, 6.328], [8.129, 8.691, 10.415], [0.283, 6.424, 0.768], [10.66, 1.073, 7.764], [4.558, 8.789, 5.324], [6.484, 3.633, 3.926], [0.577, 0.382, 4.641], [5.946, 8.537, 2.297], [6.322, 5.463, 1.063], [4.513, 4.034, 6.826], [3.367, 7.148, 0.594], [1.416, 4.19, 9.314], [0.392, 9.624, 1.918], [5.314, 6.896, 8.632], [2.015, 9.65, 9.846], [5.698, 1.284, 6.135], [3.81, 2.287, 9.338], [2.488, 7.236, 7.423], [2.829, 0.351, 7.096], [10.005, 8.815, 7.122], [8.947, 3.709, 1.063], [7.343, 1.462, 9.418], [8.788, 5.484, 9.051], [0.985, 7.314, 4.097], [8.16, 10.392, 4.725], [7.495, 6.761, 6.022], [8.42, 0.578, 1.484], [5.608, 2.098, 1.396]], "Mg": [[3.929, 0.584, 3.57], [6.969, 9.413, 7.482], [5.215, 9.975, 9.951]], "N": [[7.626, 4.794, 2.552], [6.951, 10.625, 0.199], [0.828, 9.956, 8.276], [6.344, 3.209, 6.791], [9.863, 10.552, 6.02], [7.387, 7.359, 1.257], [5.631, 2.41, 10.163], [10.163, 5.233, 2.207], [8.852, 1.898, 0.013], [7.633, 4.623, 10.492], [1.312, 1.3, 6.259], [3.193, 7.935, 9.237], [3.982, 2.073, 7.189], [9.628, 4.21, 7.699]], "O": [[3.163, 9.018, 6.75], [9.262, 6.773, 7.297], [9.766, 6.571, 4.69], [7.337, 9.949, 2.897], [10.333, 7.785, 2.436], [4.545, 8.833, 0.771], [6.958, 5.918, 7.98], [3.917, 1.18, 1.648], [1.213, 9.32, 3.872], [1.966, 5.75, 10.617], [9.808, 0.111, 3.161], [10.088, 3.646, 5.126], [2.534, 3.042, 0.014], [1.311, 5.553, 7.76], [7.645, 4.877, 5.252], [4.558, 9.41, 3.448], [10.381, 4.652, 10.363], [8.674, 1.643, 7.807], [6.351, 8.477, 9.264], [1.46, 5.346, 4.743], [9.577, 7.152, 10.144], [2.032, 6.639, 2.375], [8.696, 9.373, 8.56], [3.232, 7.216, 4.727], [3.437, 4.136, 8.621], [8.325, 8.626, 5.888], [4.687, 6.585, 2.238], [1.21, 2.253, 8.766], [4.888, 6.061, 10.394], [0.027, 2.559, 2.099], [9.543, 9.728, 0.713], [3.479, 0.189, 9.236], [6.858, 7.354, 4.044], [4.732, 4.578, 4.808], [2.37, 3.82, 2.802], [4.089, 6.101, 7.186], [5.215, 3.929, 2.15], [1.421, 0.194, 0.719], [5.346, 1.919, 4.094], [7.774, 1.658, 5.105], [7.454, 2.237, 2.35], [5.865, 7.867, 6.68], [6.369, 10.132, 5.599], [1.419, 8.324, 0.595], [3.996, 0.108, 5.481], [6.119, 0.33, 8.086], [0.792, 7.623, 6.225], [2.01, 1.083, 3.424]]}}, "run_times": ["melt and quench on the learned potential PET-MAD-S 1.6 (with VASP's single points, to correct its pressure), 6 runs (95 to 98 atoms): 5,753 to 8,447 s each on 4 vCPUs (AMD EPYC).", "r²SCAN+rVV10 relaxation in VASP, 6 runs (95 to 98 atoms): 296 to 729 s each on 16 vCPUs (AMD EPYC).", "r²SCAN response to a field in VASP, 4 runs (96 to 98 atoms): 1,093 to 2,179 s each on 16 vCPUs (AMD EPYC).", "r²SCAN+rVV10 force constants in VASP, 4 runs (96 to 98 atoms): 425 to 763 s each on 16 vCPUs (AMD EPYC, Intel Xeon).", "r²SCAN+rVV10 elastic constants in VASP, 5 runs (95 to 98 atoms): 997 to 2,513 s each on 16 vCPUs (AMD EPYC).", "HSE06 levels in VASP, 4 runs (96 to 98 atoms): 196 to 354 s each on 16 vCPUs (AMD EPYC, Intel Xeon).", "r²SCAN optical spectrum in VASP, 4 runs (96 to 98 atoms): 511 to 780 s each on 16 vCPUs (AMD EPYC).", "r²SCAN+rVV10 elastic constants in VASP, with no result: 1,072 s on 16 vCPUs (AMD EPYC)."]}